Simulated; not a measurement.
{"formula": "BaLa2O4", "space_group": "Pnma", "property": "quasiparticle band gap", "method": {"name": "G₀W₀ from r²SCAN, without phonons or spin–orbit coupling, but for the values that name the coupling", "program": "dft", "known_error": "In our tests on 25 oxides such as SnO₂, CaO and LaAlO₃, G₀W₀ from r²SCAN missed 12 measured band gaps by 0.4 eV on average, either way, and lay 0.3 above 13 edges of absorption."}, "notes": ["r²SCAN puts the empty f levels of La among the d levels and mixes the two, which GW on fixed orbitals can't undo. Where those states form the conduction bottom, the gap can come out too wide. In our tests on eleven such crystals, a start from HSE06 gave from 0.7 eV less to 0.5 more than one from r²SCAN, and 0.2 less in the median, where in other wide gaps it gives 0.2 to 0.5 more.", "For the gap with spin–orbit coupling, each band edge is moved as the coupling moves it in r²SCAN.", "Excitons absorb light below this gap: by some tens of meV in a covalent semiconductor, by up to several tenths of an eV in an oxide, and by 1 to 4 eV where molecular ions or separate groups, such as NO₂⁻ or VO₄³⁻, hold them.", "The DFT code gives the quasiparticle levels, and our own scripts extrapolate them in plane waves and k-points and interpolate them onto a denser mesh of k-points.", "Coordinates of k are in the reciprocal axes of the conventional cell."], "caution": "Some of these results are doubtful; see the notes after them.", "structure": {"cell": {"a": 10.715, "b": 3.703, "c": 12.652}, "sites": [["Ba", "4c", 0.2508, 0.25, 0.1456], ["La", "4c", 0.0733, 0.25, 0.8851], ["La", "4c", 0.0844, 0.25, 0.3886], ["O", "4c", 0.0684, 0.25, 0.5778], ["O", "4c", 0.2852, 0.25, 0.8219], ["O", "4c", 0.3726, 0.25, 0.5164], ["O", "4c", 0.4915, 0.25, 0.2837]], "relaxed_in": "r²SCAN", "starting_structure": "a calculated one from the Materials Project"}, "values": {"band_gap_eV": 5.02, "gap_type": "indirect, but nearly direct", "valence_top_at": "zone-boundary point k = (0, 0.5, 0.5)", "conduction_bottom_at": "Γ", "least_direct_gap_eV": 5.07, "least_direct_gap_at": "Γ", "numerical_error_eV": 0.1, "quasiparticle_weight_at_valence_top": 0.76, "quasiparticle_weight_at_conduction_bottom": 0.83, "gap_between_the_same_states_in_r²SCAN_eV": 3.59, "gap_between_the_same_states_with_bare_exchange_eV": 12.6, "band_gap_with_spin_orbit_eV": 4.99, "least_direct_gap_with_spin_orbit_eV": 5.06}, "ground_state": {"method": "r²SCAN", "program": "dft", "energy_above_hull_meV_per_atom": 0, "band_gap_eV": 3.59, "magnetic_order": "none"}, "notes_on_the_results": {"notes": ["Other k-points, in another valley or along a flat band, lie so near an edge in energy that whether the gap is direct is too close to tell. Taken at face value, the valence band is 0.02 eV lower at a point near k = (0.33, 0.44, 0.25) than at the zone-boundary point k = (0, 0.5, 0.5).", "On 12 k-points, with the screening and the empty bands cut off at 100 eV, G₀W₀'s gap is an unconverged 4.49 eV. Extrapolating the mesh, from 6 and 12 points, changes that by 0.00 eV. Extrapolating the basis, by runs with harder PAW files and cutoffs of up to 260 eV on a coarser mesh, and by a remainder that is fitted to higher cutoffs in small cells, changes it by +0.53 eV. The numerical error is about ±0.10 eV, mostly from the basis.", "The remaining notes are on the crystal's structure and ground state.", "Learned potentials relaxed some other structures of this formula and put them higher, and DFT didn't calculate them, so one may still be lower."]}, "run_times": {"this_property": ["G₀W₀@r²SCAN quasiparticle energies with their ground state, 3 runs (28 atoms): from 52 s (6 k-points, 1,252 bands, 100 eV screening cutoff) to 2.6 min (12 k-points, 1,252 bands, 100 eV screening cutoff) on 16 vCPUs (AMD EPYC), summing to 5.6 min.", "G₀W₀@r²SCAN quasiparticle energies with their ground state, 2 runs (28 atoms, 3 k-points): 62 s (1,252 bands, 100 eV screening cutoff) and 1.9 min (1,338 bands, 105 eV screening cutoff) on 4 vCPUs (AMD EPYC).", "G₀W₀@r²SCAN quasiparticle energies with their ground state (28 atoms, 3 k-points, 4,890 bands, 260 eV screening cutoff): 3.5 min on 60 vCPUs (AMD EPYC).", "r²SCAN single point with band energies, 2 runs (28 atoms, 20 k-points): 18 s (bands at 1 k-point) and 20 s (bands at 5 k-points) on 4 vCPUs (AMD EPYC).", "r²SCAN+SOC single point with band energies (28 atoms, 20 k-points, with a search for the band edges over many further k-points): 50 s on 16 vCPUs (AMD EPYC).", "Together these used 5.4 vCPU-hours."]}}